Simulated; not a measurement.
{"formula": "Rb4OICl", "space_group": "Cmcm", "property": "orbital make-up of the electronic states", "method": {"name": "r²SCAN+rVV10, with Löwdin's projections of the states", "program": "our DFT code", "known_error": "In our tests on 61 crystals, our DFT code and VASP agreed within 0.05 eV on a centre and 1 point on a share nine times in ten, but another choice of orbitals often changes a share by 10 to 60% of itself, and typically moves a centre by 0.1 eV, or by 0.3 for an early metal's d and 0.7 for a metal's p."}, "notes": ["Our DFT code projects the states on free atoms' orbitals, made orthogonal by Löwdin's method, and our own script averages over energy, so counts and shares are approximate.", "A shell's centre is the mean energy of the middle 80% of its filled states, over all its element's atoms, and its marks are the means around their 10% and 90% points. Its count includes its share of the bonds, so a formally empty shell has one too.", "What a shell has below the lowest energy that is counted, as in the 2s bands of N, O and F, is left out, so its count can be short.", "Energies are from the valence-band top, and states are counted down to −12 eV, or −17 for Rb 4p. A shell may have gaps between its marks, so its centre is a mean and needn't be a level. Weight in a distant band can pull a mark far out, and the centre too.", "The shares of the highest filled and the lowest empty state are means over any states that are degenerate with them. Those within 0.3 eV can differ, since a flatter band nearby can outweigh that state.", "These states are calculated without spin–orbit coupling, which would split I 5p and Rb 4p."], "caution": "Some of these results are doubtful; see the notes after them.", "values": {"filled_shells": {"Rb 4p": {"electrons_per_atom": 6.0, "centre_eV": -11.9, "lower_mark_eV": -12.5, "upper_mark_eV": -11.1}, "O 2p": {"electrons_per_atom": 5.4, "centre_eV": -0.6, "lower_mark_eV": -1.0, "upper_mark_eV": -0.1}, "I 5p": {"electrons_per_atom": 5.7, "centre_eV": -3.9, "lower_mark_eV": -4.2, "upper_mark_eV": -3.7}, "Cl 3p": {"electrons_per_atom": 5.8, "centre_eV": -4.16, "lower_mark_eV": -4.3, "upper_mark_eV": -4.0}}, "shares_within_0.3_eV_of_the_valence_band_top_percent": {"O 2p": 92, "the rest": 8}, "shares_within_0.3_eV_of_the_conduction_band_bottom_percent": {"I 5p": 1, "O 2p": 1, "Cl 3p": 1, "the rest": 97}, "shares_of_the_highest_filled_state_percent": {"O 2p": 93, "the rest": 7}, "shares_of_the_lowest_empty_state_percent": {"the rest": 100}}, "structure": {"cell": {"a": 7.634, "b": 17.353, "c": 7.668}, "sites": [["Rb", "4c", 0, 0.0892, 0.25], ["Rb", "4c", 0, 0.3961, 0.25], ["Rb", "8d", 0.25, 0.25, 0], ["O", "4c", 0, 0.2436, 0.25], ["I", "4c", 0, 0.6014, 0.25], ["Cl", "4c", 0, 0.8843, 0.25]], "relaxed_in": "r²SCAN+rVV10", "starting_structure": "a calculated one from the Alexandria database"}, "ground_state": {"method": "r²SCAN+rVV10", "program": "our DFT code", "energy_above_hull_meV_per_atom": 39, "magnetic_order": "none"}, "notes_on_the_results": {"notes": ["The highest energy at which Rb 4p holds most of the states is −10.83 eV, and the next band begins 6.45 eV above that.", "The rest of the states lies in shells that aren't named, such as most elements' outer s, or in no orbital, as between the atoms. At the conduction-band bottom it is so large that the named shells are a poor description. Most metals' empty p shells aren't projected on, so their neighbours' counts and shares take in part of that weight.", "The remaining notes are on the crystal's structure and ground state.", "At its size, the gap in r²SCAN+rVV10 is typically 20 to 40% too narrow, by our tests, and can be under half the real one."]}, "run_times": {"this_property": ["Our DFT code, r²SCAN+rVV10 single point with density of states (14 atoms, 100 k-points, 8×8×8 k-mesh for the density of states): 48 s on 16 vCPUs (Intel Xeon)."]}}